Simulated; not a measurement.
{"formula": "GaP3O9", "space_group": "Cc", "property": "Bader charges", "method": {"name": "r²SCAN, with Bader's analysis of the density", "program": "our DFT code", "known_error": "In our tests on over 100 crystals, our DFT code's and VASP's mean charges of an element differed by 0.01 e in the median, and by about 0.3 e at most, in perchlorates, where our DFT code's match a calculation with all the electrons."}, "notes": ["Sites are numbered by element in the order of the structure's list, and are given only where an element's atoms differ by 0.05 e or more.", "A Bader charge is not an oxidation state: in a salt it's usually smaller, and in an alloy it also counts how the atoms share the space.", "Our own script averages the atoms' charges, and gives any maximum of the density on a bond between two like atoms of a non-metal or metalloid to those atoms.", "The remaining notes are on the crystal's structure and ground state.", "The gap in r²SCAN is typically 20 to 30% too narrow, by our tests."], "values": {"mean_charges_e": {"Ga": 2.18, "P": 3.91, "O": -1.55}, "charges_of_unlike_sites_e": {"O1": -1.51, "O2": -1.51, "O3": -1.51, "O4": -1.52, "O5": -1.51, "O6": -1.52, "O7": -1.52, "O8": -1.51, "O9": -1.61, "O10": -1.52, "O11": -1.6, "O12": -1.61, "O13": -1.61, "O14": -1.61, "O15": -1.6, "O16": -1.6, "O17": -1.61, "O18": -1.61, "O19": -1.52, "O20": -1.52, "O21": -1.52, "O22": -1.51, "O23": -1.52, "O24": -1.51, "O25": -1.51, "O26": -1.51, "O27": -1.51}, "mean_basin_volumes_Å3": {"Ga": 6.6, "P": 2.8, "O": 15.3}}, "structure": {"cell": {"a": 13.024, "b": 18.955, "c": 9.331, "beta": 126.84}, "sites": [["Ga", "4a", 0, 0.0791, 0], ["Ga", "4a", 0.0023, 0.411, 0.0039], ["Ga", "4a", 0.4806, 0.2561, 0.9679], ["P", "4a", 0.1256, 0.1951, 0.3029], ["P", "4a", 0.1276, 0.1362, 0.8103], ["P", "4a", 0.1428, 0.4729, 0.8371], ["P", "4a", 0.2249, 0.3532, 0.711], ["P", "4a", 0.2507, 0.3156, 0.2543], ["P", "4a", 0.2661, 0.0181, 0.7755], ["P", "4a", 0.3501, 0.1379, 0.6574], ["P", "4a", 0.3536, 0.1987, 0.1548], ["P", "4a", 0.3668, 0.469, 0.681], ["O", "4a", 0.0128, 0.2113, 0.3006], ["O", "4a", 0.0252, 0.1098, 0.8225], ["O", "4a", 0.0448, 0.4652, 0.8701], ["O", "4a", 0.0864, 0.169, 0.6386], ["O", "4a", 0.0961, 0.1626, 0.1364], ["O", "4a", 0.1256, 0.4684, 0.2191], ["O", "4a", 0.1291, 0.3057, 0.5634], ["O", "4a", 0.132, 0.3392, 0.0786], ["O", "4a", 0.1503, 0.4003, 0.761], ["O", "4a", 0.1537, 0.0187, 0.1186], ["O", "4a", 0.215, 0.2621, 0.3508], ["O", "4a", 0.2171, 0.1441, 0.4654], ["O", "4a", 0.2169, 0.1904, 0.9673], ["O", "4a", 0.2259, 0.0745, 0.8594], ["O", "4a", 0.2677, 0.4062, 0.6226], ["O", "4a", 0.2816, 0.476, 0.0242], ["O", "4a", 0.3347, 0.0615, 0.7096], ["O", "4a", 0.335, 0.2719, 0.2167], ["O", "4a", 0.3377, 0.3693, 0.3889], ["O", "4a", 0.3388, 0.3224, 0.8791], ["O", "4a", 0.3575, 0.1898, 0.783], ["O", "4a", 0.367, 0.0236, 0.4343], ["O", "4a", 0.3756, 0.1423, 0.2811], ["O", "4a", 0.4012, 0.4984, 0.8528], ["O", "4a", 0.4555, 0.21, 0.1304], ["O", "4a", 0.4575, 0.139, 0.6421], ["O", "4a", 0.4772, 0.4476, 0.6814]], "relaxed_in": "r²SCAN", "starting_structure": "a calculated one from the Materials Project"}, "ground_state": {"method": "r²SCAN", "program": "our DFT code", "energy_above_hull_meV_per_atom": 0, "magnetic_order": "none"}, "run_times": {"this_property": ["Our DFT code, r²SCAN single point with Bader charges (78 atoms, 45 k-points): 1.8 min on 16 vCPUs (AMD EPYC)."]}}